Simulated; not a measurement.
{"formula": "Hf5Si4", "space_group": "P6_3/mcm", "property": "plasma frequency and Fermi velocity", "method": {"name": "r²SCAN", "program": "The DFT code and BoltzTraP2 26.3.1", "known_error": "In our tests on 28 metals, its plasma frequencies missed the measured ones by 13% in the median and were mostly too high, most of all in the magnets Fe and FeSn, at 1.7 and 2.6 times the measured."}, "notes": ["BoltzTraP2 interpolated the bands from 2448 irreducible k-points. The sums over the Fermi surface are at 300 K, without spin–orbit coupling. The plasma frequency is Drude's, unscreened. All electrons are taken to have one mean free path λ, which isn't calculated. Correlations that make electrons heavier are left out."], "caution": "The crystal's structure or ground state is in some doubt; see the notes after the results.", "structure": {"cell": {"a": 8.114, "c": 5.555}, "sites": [["Hf", "4d", "1/3", "2/3", 0], ["Hf", "6g", 0.271, 0, 0.25], ["Si", "2b", 0, 0, 0], ["Si", "6g", 0.606, 0, 0.25]], "relaxed_in": "r²SCAN", "starting_structure": "a calculated one from the Open Quantum Materials Database"}, "values": {"plasma_frequency_eV": 3.28, "rms_fermi_velocity_1e5_m_per_s": 4.59, "resistivity_times_mean_free_path_1e-16_ohm_m2": 22.2, "lowest_plasma_frequency_eV": 2.55, "highest_plasma_frequency_eV": 4.38, "resistivity_times_mean_free_path_along_best_axis_1e-16_ohm_m2": 13.8, "resistivity_times_mean_free_path_along_worst_axis_1e-16_ohm_m2": 31.7}, "ground_state": {"method": "r²SCAN", "program": "dft", "energy_above_hull_meV_per_atom": 91, "magnetic_order": "none"}, "notes_on_the_results": {"notes": ["The plasma frequency is 2.55 eV in the ab plane and 4.38 along c, with a root mean square of 3.28. On their own k-mesh, these sums have 0.34 states per eV and atom at the Fermi level.", "The resistivity times λ is 31.7 × 10⁻¹⁶ Ω m² in the ab plane and 13.8 along c, with a harmonic mean of 22.2.", "The remaining notes are on the crystal's structure and ground state.", "Another structure of this formula, one from the Materials Project in space group P4_12_12, lies 85 meV per atom below the crystal."]}, "run_times": {"this_property": ["r²SCAN single point with band energies, 12 runs (18 atoms, 175 k-points): from 13 s (bands at 35 k-points) to 3.5 min (bands at 952 k-points) on 16 vCPUs, summing to 15 min.", "BoltzTraP2, band interpolation and Boltzmann transport, 6 runs (18 atoms): from 3 s (8 bands, 35 irreducible k-points) to 68 s (9 bands, 2,448 irreducible k-points) on 4 vCPUs (AMD EPYC), summing to 1.7 min.", "Together these used 4.1 vCPU-hours."]}}